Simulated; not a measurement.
{"formula": "LaNiIrO6", "space_group": "P312", "property": "electronic permittivity and Born charges", "method": {"name": "HSE06 perturbation theory, with the ions held, on the structure from r²SCAN+U (U = 2.4 eV on Ni), in its magnetic order and averaged over that order's domains", "program": "dft", "known_error": "In our tests of HSE06 on 15 magnetic insulators, beside four in which it gave no value or didn't finish, the electronic permittivity was typically 6% from the measured one, and no crystal's mean error was much over 10%, except in two compounds of Eu, whose values were 20 and 51% too high, but no tested crystal had a moment on a 4d or 5d metal."}, "notes": ["The indices and the reflectance, at normal incidence, hold well below the gap and above the vibrations, and the polarisability is by Clausius and Mossotti's relation. A single permittivity is a mean over directions, and the single index and the reflectance follow from the mean electronic permittivity. The principal indices are listed lowest first, and the birefringence is their spread.", "Tensors have x along a and y in the plane of a and b, and a Born tensor is that of the atom at its site's listed position, with a row for each direction of the field.", "The structure's stability wasn't tested in HSE06.", "The values leave out spin–orbit coupling.", "The remaining notes are on the crystal's structure and ground state.", "With spin–orbit coupling a gap in r²SCAN+U is usually too narrow, so it needn't be nearer the real one than the gap without.", "The magnetic orders were compared without spin–orbit coupling, which is strong on Ir, and can change which is lowest.", "r²SCAN+U can choose the wrong magnetic order, or give one to a crystal that really has none."], "caution": "Some of these results are doubtful; see the notes after them.", "structure": {"cell": {"a": 5.102, "c": 5.193}, "sites": [["La", "1a", 0, 0, 0], ["Ni", "1d", "1/3", "2/3", 0.5], ["Ir", "1f", "2/3", "1/3", 0.5], ["O", "6l", 0.3718, 0.0044, 0.7056]], "relaxed_in": "r²SCAN+U (U = 2.4 eV on Ni)", "starting_structure": "a calculated one from the Alexandria database"}, "values": {"electronic_permittivity": 6.79, "refractive_index": 2.61, "principal_refractive_indices": [2.246, 2.768, 2.768], "birefringence": 0.522, "reflectance_below_the_gap": 0.198, "electronic_polarisability_Å3_per_formula_unit": 18.4, "electronic_permittivity_tensor": [[7.66, 0, 0], [0, 7.66, 0], [0, 0, 5.04]], "born_charges_e": [{"site": "La", "mean": 5.07, "tensor": [[4.27, 0, 0], [0, 4.27, 0], [0, 0, 6.67]]}, {"site": "Ni", "mean": 3.01, "tensor": [[4.13, 0, 0], [0, 4.13, 0], [0, 0, 0.77]]}, {"site": "Ir", "mean": 6.9, "tensor": [[8.02, 0, 0], [0, 8.02, 0], [0, 0, 4.67]]}, {"site": "O", "mean": -2.5, "tensor": [[-1.83, -0.29, 0.81], [-0.59, -3.65, 0.72], [1.1, 0.56, -2.02]]}]}, "ground_state": {"method": "r²SCAN+U", "program": "dft", "energy_above_hull_meV_per_atom": 42, "magnetic_order": "antiferromagnetic", "kind_of_order_is_decided_in_this_method": false}, "notes_on_the_results": {"notes": ["Where the gap without exact exchange is narrow or closed, as it is here, HSE06's electronic permittivity can be far off.", "The remaining notes are on the crystal's structure and ground state.", "In a separate calculation of its elastic constants at 0 K, a strain lowered the structure's energy, so it came out mechanically unstable. These values are for it undistorted.", "The magnetic order is undecided, since the states that were compared may fill their orbitals differently.", "In its magnetic order, a distortion strains the crystal by up to 1.6% and shifts atoms by up to 0.06 Å, which is averaged out in the structure that is given.", "The crystal has moments on Ir, which has no U, and in our tests on such compounds the gap in r²SCAN+U was typically a third of HSE06's."]}, "run_times": {"this_property": ["HSE06 single point (18 atoms, 36 k-points, spin-polarised): 7.0 min on 16 vCPUs (AMD EPYC).", "HSE06 DFPT permittivity and Born charges with their ground state (18 atoms, 36 k-points, further k-points of its own for the field's response, spin-polarised): 4.7 min on 32 vCPUs (AMD EPYC).", "Together these used 4.4 vCPU-hours."]}}